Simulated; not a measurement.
{"formula": "AgGaP2Se6", "space_group": "P-31c", "property": "point defect", "of": {"defect": "O on Se's site"}, "method": {"name": "r²SCAN+rVV10 supercell at one k-point, searched from several starting structures in PBEsol, corrected for its size, and set against HSE06's band edges", "program": "VASP 6.6.1, with our DFT code for the band edges and the permittivity, and pydefect 0.10.1 for the correction", "known_error": "This sort of defect wasn't checked systematically, but donors' levels deeper than 0.1 eV were 0.4 eV from measured ones on average, and anion vacancies' 0.6 eV, and localised holes were up to 0.8 eV too deep; formation energies were 0.5 eV off for Schottky and Frenkel pairs, nearly all in halides, and a like calculation of neutral oxygen vacancies was 0.8 eV off."}, "notes": ["Charges from +2 to −2 were calculated, in a supercell of 60 atoms whose images lie 11.0 Å apart. There, at one mean-value k-point, away from Γ, VASP relaxed 16 defect structures with PBEsol, and then, with r²SCAN+rVV10, the best at each charge that the defect held. A relaxation stops, often at its first step in the second functional, once it is predicted to gain under 4 meV more in the first or 8 meV in the second, and that gain is counted. One that runs out of steps may have up to 50 meV left. The size correction (after Kumagai and Oba) uses a static permittivity of 6.4 to 18.6 by axis.", "O₂ is taken as no richer than at 1000 K and 1 bar, and all else is at 0 K.", "The remaining notes are on the crystal's structure and ground state.", "A real form can lie above another if it is made at high pressure or temperature. DFT can also misrank two forms, as r²SCAN puts rutile above anatase, and hcp Co above bcc.", "r²SCAN+rVV10 puts Cu's and Ag's filled d levels too high, so such a compound's gap is typically 0.6 to 1.1 eV too narrow, and can close."], "caution": "Some of these results are doubtful; see the notes after them.", "values": {"host_band_gap_eV": 1.36, "stable_charges": [1, 0], "transition_levels": [{"charges": "+1/0", "above_valence_band_eV": 0.11, "below_conduction_band_eV": 1.25}], "formation_energy_with_fermi_level_at_valence_band_top_eV": {"+1": 0.85, "0": 0.96, "-1": 2.59, "-2": 4.2}, "formation_energy_with_fermi_level_in_mid_gap_eV": 0.96, "growth_for_these_energies": {"favours_the_defect": "most", "chemical_potentials_from_elements_at_0_K_eV": {"O": -3.2, "Se": -0.17}, "in_equilibrium_with": ["elemental P", "solid Ag₂PSe₃ from the Materials Project", "solid AgGaSe₂ from the Materials Project", "solid GaP₃O₉ from the Materials Project"]}, "unpaired_electrons": {"+1": 1, "0": 0}}, "structure": {"cell": {"a": 6.372, "c": 13.404}, "sites": [["Ag", "2c", "1/3", "2/3", 0.25], ["Ga", "2a", 0, 0, 0.25], ["P", "4f", "1/3", "2/3", 0.6665], ["Se", "12i", 0.0171, 0.32, 0.6222]], "relaxed_in": "r²SCAN+rVV10", "starting_structure": "a measured one from the Crystallography Open Database"}, "ground_state": {"method": "r²SCAN+rVV10", "program": "our DFT code", "energy_above_hull_meV_per_atom": 6, "magnetic_order": "none"}, "notes_on_the_results": {"notes": ["Aligned by the mean electrostatic potential, HSE06's valence-band top lies 0.36 eV below r²SCAN+rVV10's, and its conduction-band bottom 0.22 eV above r²SCAN+rVV10's, whose gap is 0.78 eV with the supercell's settings. Unless it is said below, a deep level stays put while those edges move, so its depth changes by that edge's shift.", "At the level (+1/0) the hole is localised on and around one Ag (one with 6 Se neighbours). Its energy is taken from the orbital that it empties, in the distorted cell with that orbital filled, since r²SCAN would spread it out, and moves with the valence-band top from r²SCAN to HSE06. In our tests holes that spread this far over their neighbours came out 0.2 to 0.3 eV too deep in a cell of the usual size. No negative state was found to be stable in the gap (though the crossing (0/−1) lies only 0.27 eV inside the conduction band).", "At a charge of 0, it has 1 P at 1.54 Å and 1 Ga at 2.08 Å, where Se had 1 P at 2.20 Å and 1 Ga at 2.62 Å, and lies 0.6 Å off the site. At a charge of +1 the defect has the localised hole. 30% of its orbital is on one Ag, with 42% in all on four Se nearby. The Ag's 6 bonds to Se, of 2.86 Å, change by between −0.15 and +0.04 Å.", "At a charge of −2 it or the atoms near it can rearrange, but the best such structure that was found misses being stable by 0.52 eV where it comes nearest: it has 1 P at 1.51 Å and 1 Ga at 2.34 Å, where Se had 1 P at 2.20 Å and 1 Ga at 2.62 Å, and lies 0.7 Å off the site.", "These further numbers aren't settled. The distortion that traps the hole costs 0.19 eV, so that its light would peak at 1.06 eV.", "At a charge of +1 the hole is no deeper than so loose a carrier can come out too deep, so it may not be localised at all. The level (+1/0) lies so near the valence-band top that the charge +1 may not be stable. An electron that might trap itself beside it wasn't sought. Only the nearest neighbours are listed, so longer bonds may be left out.", "The remaining notes are on the crystal's structure and ground state.", "The crystal lies 6 meV per atom above another structure of this formula, a measured one (COD 1509346) in space group Pbca."]}, "run_times": {"this_property": ["Our DFT code, r²SCAN single point, 2 runs (20 atoms): 14 s (32 k-points) and 25 s (108 k-points) on 4 vCPUs (AMD EPYC).", "Our DFT code, r²SCAN single point with band energies, 3 runs (20 atoms, 75 k-points): from 13 s (bands at 33 k-points) to 18 s (bands at 54 k-points) on 16 vCPUs (AMD EPYC), summing to 44 s.", "Our DFT code, HSE06 single point with band energies (20 atoms, 48 k-points, bands at 2 k-points): 2.4 min on 32 vCPUs (AMD EPYC).", "Our DFT code, r²SCAN single point with band energies (20 atoms, 48 k-points, bands at 4 k-points): 22 s on 4 vCPUs (AMD EPYC).", "Our DFT code, r²SCAN DFPT Γ-point phonons, permittivity and Born charges with their ground state (20 atoms, 75 k-points, 147-point k-mesh for the density and further k-points of its own for the field's response): 2.8 min on 16 vCPUs (AMD EPYC).", "pydefect, finite-size charge corrections, 27 runs: 2 to 4 s each on 4 vCPUs, summing to 69 s.", "Its runs, timed or not, include those on the perfect crystal, and any on an element, but not those behind its hull of competing phases."]}}